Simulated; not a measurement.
{"formula": "Na3PdH4", "space_group": "Pmn2_1", "property": "Bader charges", "method": {"name": "r²SCAN, with Bader's analysis of the density", "program": "our DFT code", "known_error": "In our tests on over 100 crystals, our DFT code's and VASP's mean charges of an element differed by 0.01 e in the median, and by about 0.3 e at most, in perchlorates, where our DFT code's match a calculation with all the electrons."}, "notes": ["A Bader charge is not an oxidation state: in a salt it's usually smaller, and in an alloy it also counts how the atoms share the space.", "Our own script averages the atoms' charges, and gives any maximum of the density on a bond between two like atoms of a non-metal or metalloid to those atoms.", "Electrons between the atoms, as in an electride, count as an atom's unless the density has a maximum there."], "structure": {"cell": {"a": 7.801, "b": 5.575, "c": 4.81}, "sites": [["Na", "2a", 0, 0.1451, 0], ["Na", "4b", 0.2489, 0.6937, 0.0088], ["Pd", "2a", 0, 0.7739, 0.533], ["H", "2a", 0, 0.0735, 0.479], ["H", "2a", 0, 0.518, 0.71], ["H", "4b", 0.2134, 0.7549, 0.499]], "relaxed_in": "r²SCAN", "starting_structure": "a calculated one from the Alexandria database"}, "values": {"mean_charges_e": {"Na": 0.81, "Pd": -0.48, "H": -0.49}, "mean_basin_volumes_Å3": {"Na": 10.1, "Pd": 30.2, "H": 11.0}}, "ground_state": {"method": "r²SCAN", "program": "our DFT code", "energy_above_hull_meV_per_atom": 63, "magnetic_order": "none"}, "run_times": {"this_property": ["Our DFT code, r²SCAN single point with Bader charges (16 atoms, 420 k-points): 15 s on 16 vCPUs (Intel Xeon)."]}}